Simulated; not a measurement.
{"formula": "ScMo2Fe9", "space_group": "R-3m", "property": "electric field gradients and quadrupole couplings", "method": {"name": "r²SCAN", "program": "dft", "known_error": "In our tests on 74 crystals, none a known magnet or with a U, 83 quadrupole couplings lay typically 10% from the measured ones, but small ones can be far off, and in four salts with nearly degenerate d orbitals Fe's Mössbauer splittings were mostly 1.6 to 3 times too large."}, "notes": ["The gradients are for atoms at rest. Vzz is the tensor's principal value of largest size. A coupling is the size of eQVzz/h, for the isotope's tabulated quadrupole moment Q (Stone, IAEA, INDC(NDS)-0833, 2021). A site's number counts its element's sites in the structure's order.", "At Mo, Fe1, Fe2 and Fe3, a coarser mesh of k-points may change the gradient by up to a quarter, or by 0.04 × 10²¹ V/m² where it is small.", "The gradients are those of the magnetic state, whose order, uneven filling of the orbitals or slight distortion can give a site a gradient or an asymmetry that the structure's symmetry forbids. Where it makes a site's atoms differ, the largest is given. An NQR line leaves out the hyperfine field of that order, which would split it.", "The remaining notes are on the crystal's structure and ground state.", "r²SCAN puts the magnetic metals Cr, Fe and Co too low in energy beside many of their compounds, so one that has been made can seem unstable, most of all where that element is among its competing phases.", "r²SCAN can give a metal moments that are too large, or that the real one lacks, and can choose the wrong order."], "caution": "Some of these results are doubtful; see the notes after them.", "values": {"sites": {"Sc": {"Vzz_1e21_V_per_m2": 2.97, "asymmetry": 0.0, "Vzz_axis": "along c", "isotope": "45Sc", "quadrupole_coupling_size_MHz": 15.8, "highest_NQR_line_MHz": 3.39}, "Mo": {"Vzz_1e21_V_per_m2": 4.2, "asymmetry": 0.0, "isotope": "95Mo", "quadrupole_coupling_size_MHz": 2.23, "highest_NQR_line_MHz": 0.67}, "Fe1": {"Vzz_1e21_V_per_m2": -5.04, "asymmetry": 0.0}, "Fe2": {"Vzz_1e21_V_per_m2": -5.7, "asymmetry": 0.0}, "Fe3": {"Vzz_1e21_V_per_m2": -5.13, "asymmetry": 0.9}}}, "structure": {"cell": {"a": 4.827, "c": 23.631}, "sites": [["Sc", "3a", 0, 0, 0], ["Mo", "6c", 0, 0, 0.1478], ["Fe", "3b", 0, 0, 0.5], ["Fe", "6c", 0, 0, 0.3332], ["Fe", "18h", 0.1655, 0.8345, 0.2481]], "relaxed_in": "r²SCAN", "starting_structure": "a calculated one from the Alexandria database"}, "ground_state": {"method": "r²SCAN", "program": "dft", "energy_above_hull_meV_per_atom": 127, "magnetic_order": "ferromagnetic"}, "notes_on_the_results": {"notes": ["Where the asymmetry is near 1, Vzz's sign and axis say little."]}, "run_times": {"this_property": ["r²SCAN single point with electric field gradients, 2 runs (12 atoms, spin-polarised): 37 s (500 k-points) and 66 s (1,323 k-points) on 16 vCPUs (Intel Xeon)."]}}